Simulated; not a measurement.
{"formula": "FeRu3Ga2", "space_group": "P4/mmm", "property": "plasma frequency and Fermi velocity", "method": {"name": "r²SCAN", "program": "The DFT code and BoltzTraP2 26.3.1", "known_error": "In our tests on 28 metals, its plasma frequencies missed the measured ones by 13% in the median and were mostly too high, most of all in the magnets Fe and FeSn, at 1.7 and 2.6 times the measured."}, "notes": ["BoltzTraP2 interpolated the bands from 14880 irreducible k-points. The sums over the Fermi surface are at 300 K, without spin–orbit coupling, averaged over magnetic domains. The plasma frequency is Drude's, unscreened. All electrons are taken to have one mean free path λ, which isn't calculated. Correlations that make electrons heavier are left out.", "These are the figures of the magnetic order that is given, and can change much with that order.", "The remaining notes are on the crystal's structure and ground state.", "r²SCAN puts the magnetic metals Cr, Fe and Co too low in energy beside many of their compounds, so one that has been made can seem unstable, most of all where that element is among its competing phases.", "r²SCAN can give a metal moments that are too large, or that the real one lacks, and can choose the wrong order."], "values": {"plasma_frequency_eV": 4.02, "rms_fermi_velocity_1e5_m_per_s": 3.23, "resistivity_times_mean_free_path_1e-16_ohm_m2": 12.1, "lowest_plasma_frequency_eV": 3.27, "highest_plasma_frequency_eV": 4.35, "resistivity_times_mean_free_path_along_best_axis_1e-16_ohm_m2": 10.7, "resistivity_times_mean_free_path_along_worst_axis_1e-16_ohm_m2": 16.3}, "structure": {"cell": {"a": 2.985, "c": 8.945}, "sites": [["Fe", "1a", 0, 0, 0], ["Ru", "1d", 0.5, 0.5, 0.5], ["Ru", "2h", 0.5, 0.5, 0.163], ["Ga", "2g", 0, 0, 0.3333]], "relaxed_in": "r²SCAN", "starting_structure": "a calculated one from the Alexandria database"}, "ground_state": {"method": "r²SCAN", "program": "dft", "energy_above_hull_meV_per_atom": 34, "magnetic_order": "antiferromagnetic"}, "notes_on_the_results": {"notes": ["The plasma frequency is 4.35 eV in the ab plane and 3.27 along c, with a root mean square of 4.02. On their own k-mesh, these sums have 0.79 states per eV and atom at the Fermi level.", "The resistivity times λ is 10.7 × 10⁻¹⁶ Ω m² in the ab plane and 16.3 along c, with a harmonic mean of 12.1."]}, "run_times": {"this_property": ["r²SCAN single point with band energies, 92 runs (24 atoms, 300 k-points, spin-polarised): from 53 s (bands at 160 k-points) to 5.7 min (bands at 304 k-points) on 16 vCPUs, summing to 4.4 h.", "BoltzTraP2, band interpolation and Boltzmann transport, 5 runs (24 atoms): from 5 s (30 bands, 60 irreducible k-points) to 31 s (34 bands, 2,040 irreducible k-points) on 4 vCPUs (Intel Xeon), summing to 59 s.", "BoltzTraP2, band interpolation and Boltzmann transport, 2 runs (24 atoms, 34 bands): 2.1 min (5,456 irreducible k-points) and 16 min (14,880 irreducible k-points) on 32 vCPUs (AMD EPYC).", "Together these used 80 vCPU-hours."]}}